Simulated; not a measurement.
{"formula": "La2TiPdAs2O2", "space_group": "P-4m2", "property": "refractive index and optical absorption", "method": {"name": "r²SCAN by independent particles, moved to HSE06's gap, without excitons, local fields, phonons or spin–orbit coupling", "program": "dft", "known_error": "In our tests on 54 crystals with direct gaps over 1.2 eV, it missed the refractive index measured below the gap by 3% on average, while Abbe numbers were about a quarter too high, and absorption near the edge was often only half the measured."}, "notes": ["The onsets share the error of HSE06's gap. We have no test on such crystals, and in our tests on nine compounds of Pd, Pt or Ir without moments, none an oxide, fluoride or chloride, HSE06 missed the measured gap by 0.3 eV on average, either way."], "caution": "Some of these results are doubtful; see the notes after them.", "structure": {"cell": {"a": 4.114, "c": 9.058}, "sites": [["La", "2g", 0, 0.5, 0.3671], ["Ti", "1a", 0, 0, 0], ["Pd", "1b", 0.5, 0.5, 0], ["As", "2g", 0, 0.5, 0.8351], ["O", "1c", 0.5, 0.5, 0.5], ["O", "1d", 0, 0, 0.5]], "relaxed_in": "r²SCAN", "starting_structure": "a calculated one from the Open Quantum Materials Database"}, "values": {"refractive_index_at_long_wavelengths": 3.32, "electronic_permittivity": 11.0, "refractive_index_at_589_nm": 3.0, "refractive_index_at_589_nm_by_polarisation": {"across c": 3.09, "along c": 2.9}, "birefringence_at_long_wavelengths": 0.673, "birefringence_at_589_nm": 0.185, "abbe_number": null, "onset_of_direct_absorption_at_1_per_μm_eV": 0.98, "onset_above_band_gap_eV": 0.35, "onset_of_direct_absorption_at_10_per_μm_eV": 1.42, "direct_absorption_at_589_nm_per_μm": 16, "efficiency_of_an_ideal_solar_cell_0.5_μm_thick_by_direct_absorption_percent": 15.3}, "ground_state": {"method": "r²SCAN", "program": "dft", "energy_above_hull_meV_per_atom": 0, "magnetic_order": "none"}, "notes_on_the_results": {"notes": ["Every transition is moved up by 0.46 eV, which makes the least direct gap 0.82 eV, as in HSE06. The band gap in HSE06 is 0.62 eV, and without phonons nothing is absorbed between the two.", "The transition across r²SCAN's least direct gap, at Γ, is weak: its Kane energy 2|p|²/m is 0.13 eV, as a mean over polarisations (0.20 across c and 0.00 along c). That is summed over the 2 transitions within about 0.03 eV of the lowest. The first transition at that point whose mean Kane energy is 1 eV or more lies 0.61 eV higher.", "Some polarisation reaches 1 per μm at 0.87 eV, and each has done so by 0.97 eV. But they don't all reach it at once until 1.12 eV. By axis, it is first reached at 0.87 eV across c and 0.96 eV along c.", "Up to 8 eV, the mean ε₂, smoothed by 0.1 eV, has 5 peaks, of which the lowest in energy and the most prominent are 7.9 at 1.7 eV, 12 at 3.1 eV, 7.8 at 5.2 eV and 7.0 at 6.7 eV.", "Light of 589 nm lies above the direct gap, so the index there is the real part of a complex one, which we haven't tested and which can change fast with the wavelength. The mean index doesn't rise from 656 nm to 486, where it is 3.33 and 3.31, so it has no Abbe number.", "Sunlight (AM1.5G) offers 61.5 mA/cm² above the band gap of 0.62 eV, of which a film 500 nm thick on a mirror, with no reflection at its front, absorbs 48.2 by direct transitions. With only the radiative loss of a perfect absorber with that gap, a film's efficiency would be 15.3%. That is as uncertain as the absorption near the edge.", "The shift exceeds the gap that it corrects, so the strength of the absorption near the edge is uncertain. r²SCAN misplaces the f levels of La, so the transitions from or to them are unreliable.", "The remaining notes are on the crystal's structure and ground state.", "In r²SCAN, a gap as narrow as this crystal's is often half the real one, or less."]}, "run_times": {"this_property": ["HSE06 single point with band energies, 2 runs (8 atoms, 147 k-points): 26 s (bands at 7 k-points) and 26 s (bands at 5 k-points) on 16 vCPUs (AMD EPYC).", "HSE06 single point (8 atoms, 147 k-points): 19 s on 16 vCPUs (AMD EPYC).", "r²SCAN single point with independent-particle optics (8 atoms, 196 k-points, 98-point k-mesh for the optics, 112 bands, k·p interpolation between the k-points): 45 s on 4 vCPUs (AMD EPYC).", "r²SCAN single point with independent-particle optics (8 atoms, 196 k-points, 1 k-point for the optics, 45 empty bands): 20 s on 4 vCPUs (AMD EPYC).", "Together these used 23 vCPU-minutes."]}}